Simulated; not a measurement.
{"series": "Defects on O's site in In2O3, at a charge of +5, as scatterers of heat", "what_changes": "the guest", "about": "These values are gathered from the members' own records, and the series may have further members that aren't given here. A pair of members is compared in the methods that have both. The methods disagree on it if two put it in opposite orders, each by more than any stated margin, and it's otherwise too close to tell if one is within that margin. Signs are counted likewise. A percentage is null where the mean size is within the margin. Agreement between methods doesn't show that they're right.", "quantities": [{"quantity": "the thermal resistivity that 1e20 defects per cm³ add at 300 K, in m K/kW", "methods_and_checks": ["Each value is from VASP's force constants in that method, our T-matrix for one defect, and phono3py's Boltzmann equation, with our own sum over the three lowest branches. HSE06 and PBEsol take part of their force constants from r²SCAN, so the three aren't independent. Scattering by free carriers is left out, and for dopants that give them the measured added resistivity is typically four times r²SCAN's. For other impurities r²SCAN's is typically off by a factor of 1.6, either way. Both missed our pass mark of 1.5. Defects nearly always lower the conductivity, so the tally of signs says little here."], "members": [{"member": "B", "note": "In r²SCAN the guest has moved 2.6 Å off the site of the O that it replaces, so it isn't a plain substitution, and is more like an interstitial beside a vacancy.", "r²SCAN": 45.0, "HSE06": 44.0, "PBEsol": 49.3}, {"member": "P", "note": "It's rough in r²SCAN and HSE06, for a reason that its own record gives. In r²SCAN the guest has moved 1.5 Å off the site of the O that it replaces, so it isn't a plain substitution, and is more like an interstitial beside a vacancy.", "r²SCAN": 119.0, "HSE06": 102.0}], "agreement": {"all methods": {"on_each_member's_sign": {"agree": 2, "disagree": 0}, "on_each_pair's_order": {"agree": 1, "disagree": 0}}, "HSE06 against r²SCAN": {"on_each_member's_sign": {"agree": 2, "disagree": 0}, "on_each_pair's_order": {"agree": 1, "disagree": 0}, "mean_difference": -9.0, "mean_absolute_difference_as_percent_of_the_mean_size": 11.0, "mean_absolute_difference_in_changes_between_members_as_percent_of_their_mean_size": 21.6}}}, {"quantity": "the fall in the conductivity, as a mean over directions, at 300 K with 1e20 defects per cm³, in per cent", "methods_and_checks": ["Each value is from VASP's force constants in that method, our T-matrix for one defect, and phono3py's Boltzmann equation, with our own sum over the three lowest branches. HSE06 and PBEsol take part of their force constants from r²SCAN, so the three aren't independent. Scattering by free carriers is left out, and for dopants that give them the measured added resistivity is typically four times r²SCAN's. For other impurities r²SCAN's is typically off by a factor of 1.6, either way. Both missed our pass mark of 1.5. Defects nearly always lower the conductivity, so the tally of signs says little here."], "members": [{"member": "B", "note": "In r²SCAN the guest has moved 2.6 Å off the site of the O that it replaces, so it isn't a plain substitution, and is more like an interstitial beside a vacancy.", "r²SCAN": 36.7, "HSE06": 35.1, "PBEsol": 37.6}, {"member": "P", "note": "It's rough in r²SCAN and HSE06, for a reason that its own record gives. In r²SCAN the guest has moved 1.5 Å off the site of the O that it replaces, so it isn't a plain substitution, and is more like an interstitial beside a vacancy.", "r²SCAN": 60.6, "HSE06": 55.6}], "agreement": {"margin": 1.0, "all methods": {"on_each_member's_sign": {"agree": 2, "disagree": 0}, "on_each_pair's_order": {"agree": 1, "disagree": 0}}, "HSE06 against r²SCAN": {"on_each_member's_sign": {"agree": 2, "disagree": 0}, "on_each_pair's_order": {"agree": 1, "disagree": 0}, "mean_difference": -3.3, "mean_absolute_difference_as_percent_of_the_mean_size": 6.8, "mean_absolute_difference_in_changes_between_members_as_percent_of_their_mean_size": 14.2}}}, {"quantity": "the guest's mean stiffness against being moved alone, as a change in per cent from that of the atom that it replaces", "methods_and_checks": ["Each value is from VASP's force constants in that method, our T-matrix for one defect, and phono3py's Boltzmann equation, with our own sum over the three lowest branches. HSE06 and PBEsol take part of their force constants from r²SCAN, so the three aren't independent. Scattering by free carriers is left out, and for dopants that give them the measured added resistivity is typically four times r²SCAN's. For other impurities r²SCAN's is typically off by a factor of 1.6, either way. Both missed our pass mark of 1.5."], "members": [{"member": "B", "note": "In r²SCAN the guest has moved 2.6 Å off the site of the O that it replaces, so it isn't a plain substitution, and is more like an interstitial beside a vacancy.", "r²SCAN": 153.0, "HSE06": 165.0, "PBEsol": 163.0}, {"member": "P", "note": "It's rough in r²SCAN and HSE06, for a reason that its own record gives. In r²SCAN the guest has moved 1.5 Å off the site of the O that it replaces, so it isn't a plain substitution, and is more like an interstitial beside a vacancy.", "r²SCAN": 229.0, "HSE06": 249.0}], "agreement": {"margin": 2.0, "all methods": {"on_each_member's_sign": {"agree": 2, "disagree": 0}, "on_each_pair's_order": {"agree": 1, "disagree": 0}}, "HSE06 against r²SCAN": {"on_each_member's_sign": {"agree": 2, "disagree": 0}, "on_each_pair's_order": {"agree": 1, "disagree": 0}, "mean_difference": 16.0, "mean_absolute_difference_as_percent_of_the_mean_size": 8.4, "mean_absolute_difference_in_changes_between_members_as_percent_of_their_mean_size": 10.5}}}]}